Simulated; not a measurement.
{"formula": "Sr3Zn2In", "space_group": "Cmmm", "property": "orbital make-up of the electronic states", "method": {"name": "r²SCAN, with Löwdin's projections of the states", "program": "our DFT code", "known_error": "In our tests on 61 crystals, our DFT code and VASP agreed within 0.05 eV on a centre and 1 point on a share nine times in ten, but another choice of orbitals often changes a share by 10 to 60% of itself, and typically moves a centre by 0.1 eV, or by 0.3 for an early metal's d and 0.7 for a metal's p."}, "notes": ["Our DFT code projects the states on free atoms' orbitals, made orthogonal by Löwdin's method, and our own script averages over energy, so counts and shares are approximate.", "A shell's centre is the mean energy of the middle 80% of its filled states, over all its element's atoms, and its marks are the means around their 10% and 90% points. Its count includes its share of the bonds, so a formally empty shell has one too.", "In our tests against measurement (in arXiv:1505.05245 and arXiv:2007.11150), r²SCAN put the d states of Zn and Cd 1.6 to 3.2 eV too high.", "Energies are from the Fermi level, and states are counted down to −17 eV. A shell may have gaps between its marks, so its centre is a mean and needn't be a level. Weight in a distant band can pull a mark far out, and the centre too.", "Densities of states are of both spins, and are converged to about 5%, except beside narrow peaks and in dips. Those at the Fermi level are averaged over about 0.1 eV, so beside a steep edge they take in its tail.", "The rest of the states lies in shells that aren't named, such as most elements' outer s, or in no orbital, as between the atoms. Most metals' empty p shells aren't projected on, so their neighbours' counts and shares take in part of that weight.", "The empty d shell of Sr is projected on for the shares, and not for the counts.", "The d shell of Sr is wide enough to take in part of the neighbours' states, so its weight at the Fermi level can be too high.", "These states are calculated without spin–orbit coupling, which would split In 5p."], "values": {"filled_shells": {"Zn 3d": {"electrons_per_atom": 10.0, "centre_eV": -7.19, "lower_mark_eV": -7.2, "upper_mark_eV": -7.1}, "In 5s": {"electrons_per_atom": 1.7, "centre_eV": -5.11, "lower_mark_eV": -6.2, "upper_mark_eV": -2.8}, "In 5p": {"electrons_per_atom": 3.2, "centre_eV": -1.1, "lower_mark_eV": -3.1, "upper_mark_eV": -0.3}}, "states_at_the_fermi_level_per_eV_per_atom": 0.65, "mean_states_per_eV_per_atom_in_ranges_from_the_fermi_level": {"−1.5 to 0 eV": 0.66, "−0.3 to 0 eV": 0.63, "0 to 0.3 eV": 0.6, "0 to 1.5 eV": 0.55}, "shares_at_the_fermi_level_percent": {"Sr 4d": 51, "In 5p": 19, "In 5s": 1, "the rest": 29}, "states_at_the_fermi_level_per_eV_per_atom_of_its_element": {"Sr 4d": 0.65, "Zn 3d": 0.004, "In 5s": 0.046, "In 5p": 0.73}}, "structure": {"cell": {"a": 5.571, "b": 16.695, "c": 3.979}, "sites": [["Sr", "2a", 0, 0, 0], ["Sr", "4i", 0, 0.329, 0], ["Zn", "4j", 0, 0.1623, 0.5], ["In", "2c", 0.5, 0, 0.5]], "relaxed_in": "r²SCAN", "starting_structure": "a guess, made by putting other elements into a known structure and scaling its cell"}, "ground_state": {"method": "r²SCAN", "program": "our DFT code", "energy_above_hull_meV_per_atom": 48, "magnetic_order": "none"}, "notes_on_the_results": {"notes": ["Within 1.5 eV of the Fermi level the density of states, per eV and atom and averaged over about 0.1 eV, is highest (1.03) at −0.80 eV. It stays above half of that from −1.13 to +0.78 eV. Within 1.5 eV of the Fermi level it is lowest (0.32) at the lower end of that range."]}, "run_times": {"this_property": ["Our DFT code, r²SCAN single point with density of states, 2 runs (6 atoms, 441 k-points, 2,873-point k-mesh for the density of states): 16 to 37 s each on 16 vCPUs.", "Of these, the runs added for the analysis of the shells (methods run: r²SCAN) used 4.3 vCPU-minutes.", "Of these, the runs added for the analysis of the Fermi level (methods run: r²SCAN) used 9.9 vCPU-minutes.", "A calculation may also rest on runs that weren't added for it."]}}